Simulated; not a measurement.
{"formula": "TiO2", "space_group": "P4_2/mnm", "property": "an insulator's quasiparticle gap, as photoemission measures it", "method": {"name": "G₀W₀, starting from the crystal as relaxed in r²SCAN", "program": "dft", "settings": {"start": "HSE06"}, "as_run": ["G₀W₀ from HSE06, by the DFT code, on the structure that r²SCAN relaxed in the DFT code, with the screening's full dependence on frequency and without spin–orbit coupling or phonons."], "by_quantity": ["band gap, least direct gap: G₀W₀ from HSE06"], "in_general": "One step of many-body perturbation theory corrects a starting functional's band edges for screened exchange and correlation. Excitons, phonons and spin–orbit coupling, which usually lower absorption edges, are left out. Started from r²SCAN it averaged 0.1 eV above 24 simple solids' measured gaps, and started from HSE06 0.3, scattering by 0.2. Those tests extrapolated the basis, where this calculation takes the DFT code's correction for it, and their errors needn't hold where compact d or f levels form a band edge. The DFT code calculates the quasiparticle levels. Our own scripts extrapolate them in k-points, apply the DFT code's correction for the incomplete basis, interpolate the corrections onto the crystal's denser bands, and for heavy atoms may estimate spin–orbit coupling from its effect in r²SCAN."}, "notes": ["G₀W₀ from HSE06, by the DFT code, on the structure that r²SCAN relaxed in the DFT code, with the screening's full dependence on frequency and without spin–orbit coupling or phonons."], "caution": "Some of these results are doubtful; see the notes after them.", "structure": {"cell": {"a": 4.597, "c": 2.953}, "sites": [["Ti", "2a", 0, 0, 0], ["O", "4f", 0.3046, 0.3046, 0]], "relaxed_in": "r²SCAN", "starting_structure": "a measured one from the Crystallography Open Database"}, "values": {"band_gap_by_G₀W₀_from_HSE06_in_eV": 3.6, "least_direct_gap_by_G₀W₀_from_HSE06_in_eV": 3.61, "excess_of_the_least_direct_gap_over_the_band_gap_by_G₀W₀_from_HSE06_in_eV": 0}, "notes_on_the_results": {"notes": ["Band gap by G₀W₀: 3.60 eV, direct, at Γ. Other k-points, in another valley or along a flat band, lie so near an edge in energy that whether the gap is direct is too close to tell. Taken at face value, the conduction band is about as high at R as at Γ.", "In HSE06, G₀W₀'s two edge states lie 3.42 eV apart. The quasiparticles' weights Z are 0.76 at the top and 0.76 at the bottom.", "Convergence: 126 k-points, with the screening and the empty bands cut off at 100 eV, give an unconverged 3.60 eV between the final edge states. Extrapolating the mesh, from 64 and 126 points, changes that by +0.01 eV. The DFT code's own correction for the incomplete basis, taken from two further runs on that finer mesh, one without it and one with it and with the program's own choice of bands and screening cutoff, changes those states' separation by 0.00 eV. An edge lies between the mesh's points, where the correction is interpolated. The numerical error is about ±0.25 eV, mostly from the basis. That error's share from the basis isn't measured for this crystal, but is taken as 40% of the correction, and at least 0.25 eV.", "The compact d levels of Ti converge very slowly with the basis in GW, so where they form a band edge, the gap rests on the DFT code's correction for that basis, and may be off by a few tenths of an eV. But its accuracy isn't established for Ti, where the error may be larger."], "on_the_method": {"caveats": ["The compact d levels of Ti converge very slowly with the basis in GW, so where they form a band edge, the gap rests on the DFT code's correction for that basis, and may be off by a few tenths of an eV. But its accuracy isn't established for Ti, where the error may be larger.", "An edge lies between the mesh's points, where the correction is interpolated. The numerical error is about ±0.25 eV, mostly from the basis. That error's share from the basis isn't measured for this crystal, but is taken as 40% of the correction, and at least 0.25 eV."], "uncertainty_of_the_calculation": {"band gap": "0.25 eV"}}}, "run_times": {"this_calculation": ["G₀W₀@HSE06 quasiparticle energies with their ground state, 2 runs (6 atoms, 166 bands, 100 eV screening cutoff): 87 s (64 k-points) and 3.7 min (126 k-points) on 4 vCPUs (AMD EPYC).", "G₀W₀@HSE06 quasiparticle energies without the basis correction, with their ground state (6 atoms, 126 k-points, 166 bands, 100 eV screening cutoff): 39 s on 4 vCPUs (Intel Xeon).", "G₀W₀@HSE06 quasiparticle energies with the basis correction, with their ground state (6 atoms, 126 k-points, 139 bands, 100 eV screening cutoff): 40 s on 4 vCPUs (Intel Xeon).", "r²SCAN single point with band energies (6 atoms, 144 k-points, bands at 30 k-points): 3 s on 4 vCPUs (Intel Xeon).", "Together these used 26 vCPU-minutes."]}}